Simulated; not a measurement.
{"formula": "Ni3Se4", "space_group": "C2/m", "property": "surface energy and work function", "of": {"face": "(2 0 -1)", "terminations": ["Se, with Ni at 0.14 Å beneath it as cut", "Ni, with Se at 1.00 Å beneath it as cut"]}, "method": {"name": "r²SCAN on a slab", "program": "dft", "known_error": "In our r²SCAN tests on four faces of Fe and Ni, work functions were 0.25 to 1.0 eV too low, and Fe's mean surface energy matched measurement; other magnets' are untested."}, "notes": ["The slab was started in the crystal's magnetic order, and no other was tried at the face.", "The surface stress is rough: in our test on one face of a metal, it went from 0.8 to 1.9 N/m with the mesh and the thickness.", "The moments are sizes, for each element's outermost atoms, however deep those lie. Each is within a sphere whose radius is about 0.4 of its atom's shortest bond, so a change in that bond at the face changes the value by that alone.", "The cut breaks 18.2 Ni–Se (2.45 to 2.51 Å) and 4.5 Ni–Ni (2.73 Å) bonds per nm², for the two new faces together.", "The slab's two sides differ, so its energy and stress are their means, and any pair of numbers is in the order of the terminations.", "The slab is bare and stoichiometric. A learned potential (PET-OMat) chose its cut and starting positions, from which r²SCAN relaxed it, with its middle held. A reconstruction may have been missed, and no other thickness was tried.", "The remaining notes are on the crystal's structure and ground state.", "A real form can lie above another if it is made at high pressure or temperature. DFT can also misrank two forms, as r²SCAN puts rutile above anatase, and hcp Co above bcc.", "Without a U, r²SCAN can turn an insulating sulfide or selenide with moments into a metal, as r²SCAN did GaV₄S₈ in our tests, though most such metals had no gap in HSE06 either.", "r²SCAN can give a metal moments that are too large, or that the real one lacks, and can choose the wrong order."], "caution": "Some of these results are doubtful; see the notes after them.", "values": {"mean_surface_energy_J_per_m2": 0.54, "work_function_eV": [5.56, 5.3], "mean_tensile_surface_stress_averaged_over_directions_N_per_m": 2.1, "outer_atoms_move_out_from_slab_middle_A": [{"Se": 0.11}, {"Ni": -1.89}], "moment_within_spheres_of_topmost_atoms_μB": [{"Ni": 0.25}, {"Ni": 0.09}], "their_moment_within_spheres_in_the_crystal_μB": [{"Ni": 0.88}, {"Ni": 0.7}]}, "structure": {"cell": {"a": 12.334, "b": 3.637, "c": 6.22, "beta": 121.59}, "sites": [["Ni", "2a", 0, 0, 0], ["Ni", "4i", 0.2598, 0, 0.2464], ["Se", "4i", 0.1218, 0, 0.7851], ["Se", "4i", 0.3663, 0, 0.7075]], "relaxed_in": "r²SCAN", "starting_structure": "a measured one from the Crystallography Open Database", "slab": {"atoms": 14, "thickness_A": 10.8, "surface_cell": {"a": 3.64, "b": 6.31, "gamma": 73.3}}}, "ground_state": {"method": "r²SCAN", "program": "dft", "energy_above_hull_meV_per_atom": 40, "magnetic_order": "ferrimagnetic"}, "notes_on_the_results": {"notes": ["Relaxing forms new Ni–Se bonds of 2.40 Å in place of severed ones.", "It moves Ni atoms by up to 1.9 Å, so the values are of a face that has rearranged, and may no longer end as it was cut.", "Another cut of this face gives 0.53 J/m², as the mean of its two sides.", "The remaining notes are on the crystal's structure and ground state.", "The crystal lies 40 meV per atom above another structure of this formula, one from the Materials Project in space group Fd-3m."]}, "run_times": {"this_property": ["The learned potential PET-OMat, first guess at the structure, which DFT may not use (7 atoms): 10 s on 4 vCPUs (AMD EPYC).", "The learned potential PET-OMat, screening and relaxations of candidate slabs, 3 runs (at most 96 atoms): from 56 s (1 face) to 2.4 min (15 faces) on 16 vCPUs, summing to 4.4 min.", "r²SCAN relaxation in a fixed cell, 6 runs (spin-polarised, cell with vacuum): from 38 s (14 atoms, 60 k-points, 4 steps) to 2.6 min (28 atoms, 30 k-points, 5 steps) on 16 vCPUs (AMD EPYC), summing to 8.5 min.", "r²SCAN single point, 8 runs (spin-polarised): from 32 s (14 atoms, 135 k-points, cell with vacuum) to 2.5 min (28 atoms, 75 k-points, cell with vacuum) on 16 vCPUs (AMD EPYC), summing to 10 min.", "Together these used 6.2 vCPU-hours.", "These runs were for 4 cuts of its faces together."]}}